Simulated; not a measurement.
{"formula": "Sr3Ni2", "space_group": "Cmmm", "property": "relaxed structure and formation energy", "method": {"name": "r²SCAN", "program": "dft", "known_error": "On magnetic metals in our tests, it missed measured formation enthalpies by 0.08 eV per atom and volumes by 2% on average. Its competing phases and elements may have used any of our builds. Put on one zero, their energies agreed within 0.13 meV per atom in nine of ten, but about one magnetic run in fifty ended in another state."}, "notes": ["A learned potential took the relaxation's first steps, and DFT finished it. No distortion of lower symmetry was looked for, except any that an order of spins or orbitals brings, so the crystal may be unstable against one.", "The hull is built from a list of measured and predicted phases of these elements, in the same method. Most of those were relaxed by a learned potential and then loosely by DFT, which in a few left the potential's cell as it was.", "In our tests the cohesive energies of 22 transition metals missed by 0.4 eV per atom on average, and a compound carries its elements' errors in proportion.", "The states at the Fermi level are averaged over about 0.1 eV.", "A label such as Sr1 counts that element's sites, in the structure's order."], "caution": "Some of these results are doubtful; see the notes after them.", "structure": {"cell": {"a": 4.185, "b": 17.007, "c": 4.446}, "sites": [["Sr", "2a", 0, 0, 0], ["Sr", "4j", 0, 0.341, 0.5], ["Ni", "4i", 0, 0.2223, 0]], "relaxed_in": "r²SCAN", "before_relaxation": {"source": "a calculated one from the Alexandria database", "space_group": "Cmmm", "cell": {"a": 4.232, "b": 16.557, "c": 4.469}, "sites": [["Sr", "2a", 0, 0, 0], ["Sr", "4j", 0, 0.3427, 0.5], ["Ni", "4i", 0, 0.2187, 0]]}}, "values": {"formation_energy_eV_per_atom": 0.055, "energy_above_hull_meV_per_atom": 88, "cohesive_energy_eV_per_atom": 2.88, "band_gap_eV": 0.0, "states_at_fermi_level_per_eV_per_atom": 0.57, "unenhanced_sommerfeld_coefficient_mJ_per_K2_per_mol_of_atoms": 1.35, "density_g_per_cm3": 3.99, "volume_Å3_per_atom": 31.65, "magnetic_order": "ferromagnetic", "kind_of_order_is_decided_in_this_method": false, "net_moment_μB_per_formula_unit": 0.28, "dimensions_of_bonding": 3, "is_polar": false, "nearest_neighbours_Å": {"Ni–Ni": 2.3, "Sr–Ni": 3.0}, "neighbours": {"Sr1": "2 Ni at 3.78 Å and 12 Sr (8 at 4.08, 2 at 4.18 and 2 at 4.45 Å)", "Sr2": "6 Ni (2 at 3.00 and 4 at 3.24 Å) and 8 Sr (2 at 3.74, 4 at 4.08 and 2 at 4.18 Å)", "Ni": "2 Ni at 2.30 Å (131° apart) and 7 Sr (2 at 3.00, 4 at 3.24 and 1 at 3.78 Å)"}, "lowest_mixture_of_other_formulas": [{"formula": "Sr2Ni3", "space_group": "P-3m1", "share_of_atoms": 0.667, "formation_energy_eV_per_atom": -0.048, "structure_is_from": "OQMD"}, {"formula": "Sr", "share_of_atoms": 0.333}], "energy_above_that_mixture_meV_per_atom": 88}, "notes_on_the_results": {"notes": ["The formation energy is relative to fcc Sr (ferromagnetic in r²SCAN, unlike the real metal; the moments lower that metal by about 8 meV per Sr atom) and ferromagnetic fcc Ni.", "Another structure of this formula, one built by analogy with a form of Sr₃Pt₂, in space group R-3, lies 38 meV per atom above the crystal.", "The magnetic order is undecided, since the lowest states are too close to rank with confidence. DFT often gives a metal weak moments that the real one lacks, so this one's may not be real."]}, "run_times": {"relaxation_and_ground_state": ["The learned potential PET-OMat, first guess at the structure, which DFT may not use (5 atoms): 8 s on 4 vCPUs (AMD EPYC).", "r²SCAN single point, 16 runs: from 12 s (5 atoms, 216 k-points, light settings) to 77 s (5 atoms, 540 k-points, spin-polarised) on 4 vCPUs, summing to 6.9 min.", "r²SCAN single point, 6 runs (10 atoms, spin-polarised): from 6 s (100 k-points, light settings) to 32 s (288 k-points) on 16 vCPUs (AMD EPYC), summing to 97 s.", "r²SCAN relaxation, 2 runs (5 atoms): 11 s (576 k-points, 5 steps) and 26 s (280 k-points, spin-polarised, 6 steps) on 16 vCPUs (AMD EPYC).", "r²SCAN single point with band energies (5 atoms, 576 k-points, bands at 239 k-points, spin-polarised): 22 s on 16 vCPUs (AMD EPYC).", "Together these used 70 vCPU-minutes."]}}